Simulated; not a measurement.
{"formula": "In2BP3O12", "space_group": "P6_3/m", "property": "an insulator's optical gap, which is its quasiparticle gap less the exciton's binding", "method": {"name": "G₀W₀ with the Bethe–Salpeter equation, starting from the crystal as relaxed in r²SCAN", "program": "dft", "as_run": ["Optical gap by G₀W₀ and the Bethe–Salpeter equation, in the DFT code, from r²SCAN's states on its structure from r²SCAN. Spin–orbit coupling, phonons and the ions' screening are left out."], "by_quantity": ["optical gap: G₀W₀ and the Bethe–Salpeter equation, for the lowest exciton, which may be dark or indirect"], "in_general": "The lowest singlet exciton's binding energy is taken off G₀W₀'s gap from r²SCAN, which copper can make 1 eV too low. Spin–orbit coupling, phonons and the ions' screening are left out. The result missed 45 measured optical gaps above 3 eV by 0.4 eV on average, against HSE06's 0.8. It was 0.3 eV too high in d⁰ and f⁰ oxides under 5 eV, probably partly because our basis is incomplete, and averaged 0.3 too low above 5 eV. The DFT code calculates the quasiparticle levels and solves the equation. Our own scripts extrapolate both in k-points and basis, subtract the binding from the gap, and use the Wannier–Mott formula for an exciton that is too wide.", "caveats": ["No parameter was fitted to measurement, but r²SCAN is G₀W₀'s usual start here because it came nearest to measured gaps in tests, which may have included this crystal."]}, "notes": ["Optical gap by G₀W₀ and the Bethe–Salpeter equation, in the DFT code, from r²SCAN's states on its structure from r²SCAN. Spin–orbit coupling, phonons and the ions' screening are left out."], "values": {"optical_gap_by_G₀W₀_and_the_Bethe–Salpeter_equation_in_eV": 6.63, "energy_of_the_lowest_direct_exciton_by_G₀W₀_and_the_Bethe–Salpeter_equation_in_eV": 6.63, "excess_of_the_least_direct_gap_over_the_band_gap_by_G₀W₀_before_the_exciton_in_eV": 0, "binding_energy_of_the_exciton_that_the_optical_gap_counts_in_eV": 0.88, "band_gap_by_G₀W₀_before_the_exciton_in_eV": 7.51, "is_found_to_have_a_dark_or_weak_lowest_exciton_with_no_bright_line_within_0.4_eV_(counted_as_no_if_its_brightness_isn't_calculated)": false}, "structure": {"cell": {"a": 8.205, "c": 7.8}, "sites": [["In", "4f", "1/3", "2/3", 0.0447], ["B", "2a", 0, 0, 0.25], ["P", "6h", 0.3501, 0.0417, 0.25], ["O", "6h", 0.0612, 0.1878, 0.25], ["O", "6h", 0.1244, 0.5131, 0.25], ["O", "12i", 0.1542, 0.735, 0.5866]], "relaxed_in": "r²SCAN", "starting_structure": "a measured one from the Crystallography Open Database"}, "notes_on_the_results": {"notes": ["Band gap by G₀W₀: 7.51 eV, direct, at Γ. Other k-points, in another valley or along a flat band, lie so near an edge in energy that whether the gap is direct is too close to tell. Taken at face value, the valence band is 0.03 eV lower at K than at Γ.", "On r²SCAN's bands, all moved by one shift, the equation binds the lowest singlet exciton by 0.93 eV below the least direct gap, with an electronic permittivity of 2.55 in the random-phase approximation, after numerical corrections to the 0.91 and 0.91 eV that meshes of 27 and 64 k-points give. On G₀W₀'s own levels, by a run on a coarse mesh, that becomes 0.88 eV.", "The lowest singlet is dark, with an oscillator strength under 0.0001 per nm³. It sets the optical gap all the same, since it can still absorb a little, by itself or with a phonon. The first bright line lies about 249 meV above it.", "Optical gap: 6.63 eV, with a numerical error of about 0.09 eV.", "Spin–orbit coupling changes r²SCAN's gap by under 0.02 eV, which isn't included."], "on_the_method": {"uncertainty_of_the_calculation": {"optical gap": "0.09 eV"}}}, "run_times": {"this_calculation": ["G₀W₀@r²SCAN quasiparticle energies with their ground state, 2 runs (36 atoms): 37 s (2×2×2 k-mesh, 1,149 bands, 100 eV screening cutoff) and 37 s (1 k-point, 2,321 bands, 165 eV screening cutoff) on 16 vCPUs (AMD EPYC).", "G₀W₀@r²SCAN quasiparticle energies with their ground state, 2 runs (36 atoms): 39 s (1 k-point, 4,462 bands, 260 eV screening cutoff) and 42 s (3×3×3 k-mesh, 1,149 bands, 100 eV screening cutoff) on 60 vCPUs (AMD EPYC).", "G₀W₀@r²SCAN quasiparticle energies with their ground state, 2 runs (36 atoms, 1 k-point): 12 s (1,149 bands, 100 eV screening cutoff) and 25 s (1,243 bands, 105 eV screening cutoff) on 4 vCPUs (AMD EPYC).", "r²SCAN single point with band energies (36 atoms, 3×3×3 k-mesh, bands at 5 k-points): 8 s on 4 vCPUs (AMD EPYC).", "r²SCAN single point with band energies, 2 runs (36 atoms, 5×5×5 k-mesh): 7 s (bands at 9 k-points) and 13 s (bands at 53 k-points) on 16 vCPUs (AMD EPYC).", "r²SCAN DFPT permittivity and Born charges with their ground state (36 atoms, 36 k-points): 2.1 min on 16 vCPUs (AMD EPYC).", "BSE@r²SCAN singlet and triplet excitons with their ground state and RPA screening, 3 runs (36 atoms, 46 valence and 9 conduction bands, 365 empty bands in the screening, 50 eV screening cutoff): from 77 s (3×3×3 k-mesh) to 4.2 min (4×4×4 k-mesh) on 16 vCPUs (AMD EPYC), summing to 6.9 min.", "BSE@r²SCAN singlet and triplet excitons with their ground state and RPA screening (36 atoms, 3×3×3 k-mesh, 71 valence and 24 conduction bands, 1,192 empty bands in the screening, 110 eV screening cutoff): 29 min on 32 vCPUs (Intel Xeon).", "BSE@G₀W₀@r²SCAN singlet exciton with its quasiparticle energies and ground state (36 atoms, 3×3×3 k-mesh, 46 valence and 9 conduction bands, 1,033 empty bands in the screening, 100 eV screening cutoff): 16 min on 16 vCPUs (AMD EPYC).", "r²SCAN+SOC single point with band energies (36 atoms, 3×3×3 k-mesh, with a search for the band edges over many further k-points): 37 s on 16 vCPUs (AMD EPYC).", "Together these used 24 vCPU-hours."]}}